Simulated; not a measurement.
{"formula": "Li3SrMnN3", "space_group": "R-3", "property": "magnetic ordering temperature, exchange couplings and magnons", "method": {"name": "r²SCAN linear response, with a classical Monte Carlo", "program": "The DFT code and UppASD 6.0.2"}, "notes": ["The spins are turned slightly, with all the electrons free to relax, and the energy is mapped on E = −Σ J e·e over pairs of unit vectors, so a positive J favours parallel spins.", "The magnons are from linear spin-wave theory without anisotropy.", "The Curie–Weiss temperature is much rougher than an ordering temperature, and can have the wrong sign where couplings compete.", "A coupling's neighbours are the number of such pairs that an atom of its first site has, on average.", "With the same couplings, quantum spins S would have mean-field and Curie–Weiss temperatures (S + 1)/S times as large as these classical ones.", "The remaining notes are on the crystal's structure and ground state.", "r²SCAN can choose the wrong magnetic order, or give one to a crystal that really has none."], "caution": "The crystal's structure or ground state is in some doubt; see the notes after the results.", "values": {"neel_temperature_K": 29, "mean_field_temperature_K": 377, "curie_weiss_temperature_K": -382, "model_keeps_the_order": true, "magnon_bandwidth_meV": 36, "fastest_magnon_speed_km_per_s": 14, "slowest_magnon_speed_km_per_s": 3.3, "mean_spins_with_what_they_induce_μB": {"Mn": 2.24}, "chief_couplings": [{"pair": "Mn–Mn", "distance_Å": 2.52, "neighbours": 1, "spins": "opposed", "J_meV": -91.4}, {"pair": "Mn–Mn", "distance_Å": 5.08, "neighbours": 3, "spins": "opposed", "J_meV": -0.19}, {"pair": "Mn–Mn", "distance_Å": 6.35, "neighbours": 3, "spins": "opposed", "J_meV": -2.1}, {"pair": "Mn–Mn", "distance_Å": 6.35, "neighbours": 3, "spins": "opposed", "J_meV": 0.1}]}, "structure": {"cell": {"a": 5.822, "c": 18.981}, "sites": [["Li", "18f", 0.0256, 0.3933, 0.3691], ["Sr", "6c", 0, 0, 0.1625], ["Mn", "6c", 0, 0, 0.4335], ["N", "18f", 0.0052, 0.2945, 0.5903]], "relaxed_in": "r²SCAN", "starting_structure": "a measured one from the Crystallography Open Database"}, "ground_state": {"method": "r²SCAN", "program": "dft", "energy_above_hull_meV_per_atom": 0, "magnetic_order": "antiferromagnetic"}, "notes_on_the_results": {"notes": ["In this calculation it is an insulator.", "All of one atom's couplings add up to: Mn +97.5 meV. In such a sum each counts as positive where it favours this order. The model fades them out between 7 and 14 Å, and each sum is of the faded ones, though the chief couplings are given whole. In the model, parallel spins lie 98 meV per spin above this order, with the structure held.", "In the model this order is stable against every small turn, so no spiral, canting or other order lies lower.", "The response is on a k-mesh of 100 points, with a smearing of 0.05 eV.", "For Cr, Mn, Fe and Ni, r²SCAN's couplings are usually too strong (judging by Alaei et al., arXiv:2504.15764). Classical spins order too low, which partly hides that in the temperature.", "The remaining notes are on the crystal's structure and ground state.", "Without a U, the gap in r²SCAN of a compound with moments on an open d shell can be several times too narrow."]}, "run_times": {"this_property": ["r²SCAN single point (16 atoms, 98 k-points, spin-polarised, light settings): 16 s on 4 vCPUs (AMD EPYC).", "r²SCAN single point with exchange couplings (16 atoms, 100 k-points, spin-polarised): 3.6 min on 4 vCPUs (Intel Xeon).", "UppASD, classical Heisenberg Monte Carlo temperature scan with the model's ground state and spin waves (2 spins and 124 couplings per cell, supercells of some thousands of spins): 3.5 min on 2 vCPUs (Intel Xeon).", "Together these used 22 vCPU-minutes."]}}